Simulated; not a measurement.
{"formula": "BaLaGaO4", "space_group": "P2_12_12_1", "property": "Bader charges", "method": {"name": "r²SCAN, with Bader's analysis of the density", "program": "our DFT code", "known_error": "In our tests on over 100 crystals, our DFT code's and VASP's mean charges of an element differed by 0.01 e in the median, and by about 0.3 e at most, in perchlorates, where our DFT code's match a calculation with all the electrons."}, "notes": ["A Bader charge is not an oxidation state: in a salt it's usually smaller, and in an alloy it also counts how the atoms share the space.", "Our own script averages the atoms' charges, and gives any maximum of the density on a bond between two like atoms of a non-metal or metalloid to those atoms.", "The remaining notes are on the crystal's structure and ground state.", "The gap in r²SCAN is typically 20 to 30% too narrow, by our tests."], "values": {"mean_charges_e": {"Ba": 1.56, "La": 2.16, "Ga": 1.83, "O": -1.39}, "mean_basin_volumes_Å3": {"Ba": 23.3, "La": 17.9, "Ga": 8.5, "O": 14.4}}, "structure": {"cell": {"a": 5.913, "b": 7.264, "c": 10.011}, "sites": [["Ba", "4a", 0.0096, 0.0812, 0.4207], ["La", "4a", 0.0146, 0.2469, 0.7997], ["Ga", "4a", 0.0143, 0.5317, 0.4158], ["O", "4a", 0.0016, 0.4007, 0.5746], ["O", "4a", 0.1473, 0.7516, 0.4633], ["O", "4a", 0.2415, 0.4421, 0.3043], ["O", "4a", 0.2457, 0.9879, 0.1808]], "relaxed_in": "r²SCAN", "starting_structure": "a measured one from the Crystallography Open Database"}, "ground_state": {"method": "r²SCAN", "program": "our DFT code", "energy_above_hull_meV_per_atom": 0, "magnetic_order": "none"}, "run_times": {"this_property": ["Our DFT code, r²SCAN single point with Bader charges (28 atoms, 90 k-points): 13 s on 16 vCPUs (AMD EPYC)."]}}